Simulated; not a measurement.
{"formula": "FePS", "space_group": "P2_1/c", "property": "point defect", "of": {"defect": "Fe vacancy"}, "method": {"name": "r²SCAN supercell at one k-point, searched from several starting structures in PBEsol, corrected for its size, and set against HSE06's band edges", "program": "VASP 6.6.1, with our DFT code for the band edges and the permittivity, and pydefect 0.10.1 for the correction", "known_error": "This sort of defect wasn't checked systematically, but donors' levels deeper than 0.1 eV were 0.4 eV from measured ones on average, and anion vacancies' 0.6 eV; formation energies were 0.5 eV off for Schottky and Frenkel pairs, nearly all in halides, and a like calculation of neutral oxygen vacancies was 0.8 eV off."}, "notes": ["Charges from +4 to −2 were calculated, in a supercell of 72 atoms whose images lie 10.5 Å apart. There, at one mean-value k-point, away from Γ, VASP relaxed 21 defect structures with PBEsol, and then, with r²SCAN, the best at each charge that the defect held. A relaxation stops, often at its first step in the second functional, once it is predicted to gain under 4 meV more in the first or 8 meV in the second, and that gain is counted. One that runs out of steps may have up to 50 meV left. The size correction (after Kumagai and Oba) uses a static permittivity of 27 to 31 by axis.", "This method has missed carriers that trap themselves on low-spin Co in its oxides, so it may miss one on Fe here, and a level near a band edge may in truth be deeper.", "Two or more of the vacancy's holes can bond the anions around it in many ways, and the search began from few of those. In our tests on cations' vacancies a wider one lowered some states by over 1 eV, and changed the stable charges of 25 of 38, mostly by adding a positive one low in the gap. So at the charges that hold that many holes the energy may be too high, and a stable charge or a level may be missing or wrong."], "caution": "Some of these results are doubtful; see the notes after them.", "structure": {"cell": {"a": 5.5, "b": 5.489, "c": 5.544, "beta": 111.11}, "sites": [["Fe", "4e", 0.2235, 0.0008, 0.2075], ["P", "4e", 0.3524, 0.6264, 0.1266], ["S", "4e", 0.1596, 0.1255, 0.8162]], "relaxed_in": "r²SCAN", "starting_structure": "a calculated one from the Materials Project"}, "values": {"host_band_gap_eV": 1.2, "stable_charges": [3, 2, 1, 0], "further_charges_may_be_stable": true, "transition_levels": [{"charges": "+3/+2", "above_valence_band_eV": 0.38, "below_conduction_band_eV": 0.82}, {"charges": "+2/+1", "above_valence_band_eV": 0.63, "below_conduction_band_eV": 0.57}, {"charges": "+1/0", "above_valence_band_eV": 0.97, "below_conduction_band_eV": 0.23}], "formation_energy_with_fermi_level_at_valence_band_top_eV": {"+4": 1.86, "+3": 1.09, "+2": 1.46, "+1": 2.09, "0": 3.06}, "formation_energy_with_fermi_level_in_mid_gap_eV": 2.66, "growth_for_these_energies": {"favours_the_defect": "most", "chemical_potentials_from_elements_at_0_K_eV": {"Fe": -0.83}, "in_equilibrium_with": ["the phases into which the crystal would decompose, in its place", "solid FeP₂ from the Materials Project", "solid FeP₄ from the Materials Project"]}, "opposite_growth": {"chemical_potentials_from_elements_at_0_K_eV": {"Fe": -0.79}, "in_equilibrium_with": ["the phases into which the crystal would decompose, in its place", "solid FeS₂ from the Materials Project", "solid Fe₄S₅ from Alexandria"], "adds_to_formation_energy_eV": 0.04}, "unpaired_electrons": {"+3": 1, "+2": 0, "+1": 1, "0": 2}, "capture_of_a_carrier": {"charge_before": 1, "captures": "hole", "zero_phonon_line_eV": 0.63, "relaxation_energy_eV": 0.1, "mean_phonon_energy_meV": null, "huang_rhys_factor": null, "classical_barrier_to_nonradiative_capture_eV": null, "emission_peak_if_radiative_eV": 0.53, "emission_width_at_300_K_eV": 0.17}}, "ground_state": {"method": "r²SCAN", "program": "our DFT code", "energy_above_hull_meV_per_atom": 37, "magnetic_order": "none"}, "notes_on_the_results": {"notes": ["Aligned by the mean electrostatic potential, HSE06's valence-band top lies 0.45 eV below r²SCAN's, and its conduction-band bottom 0.09 eV above r²SCAN's, whose gap is 0.65 eV with the supercell's settings. Unless it is said below, a deep level stays put while those edges move, so its depth changes by that edge's shift.", "At a charge of 0 the electron has a wide orbital made of the band's own states, so that electron's energy is counted from the conduction-band bottom, and moves with it from r²SCAN to HSE06.", "At a charge of 0, with two unpaired electrons, its 3 nearest S (at first 2.19 Å away) move by under 0.05 Å on average, and its 3 nearest P (at first 2.28 Å away) move about 0.15 Å outwards. At a charge of +1, with one unpaired electron, its 3 nearest S (at first 2.19 Å away) move by under 0.05 Å on average, and its 3 nearest P (at first 2.28 Å away) move about 0.15 Å outwards. At a charge of +2, its 3 nearest S (at first 2.19 Å away) move by under 0.05 Å on average, and its 3 nearest P (at first 2.28 Å away) move about 0.2 Å outwards. At a charge of +3, with one unpaired electron and 44% of the atoms' spin on three Fe, its 3 nearest S (at first 2.19 Å away) move by under 0.05 Å on average, and its 3 nearest P (at first 2.28 Å away) move about 0.3 Å outwards.", "These energies put the crystal 15 meV per atom above its competing phases of other formulas, which is within the functional's error, so it is taken as level with them, which narrows the chemical potentials' range or fixes them.", "At a charge of +1 the defect can capture a hole from the valence-band top, which frees 0.63 eV. The atoms then move, by 0.6 amu^½ Å in mass-weighted distance, and give 0.10 eV to phonons, so the emission peaks at 0.53 eV. Of that relaxation, 0.03 eV is the correction for the cell's size, mostly for the ions' polarisation beyond it. The motion and its forces are only those within the cell. They relax too little within the cell for the phonons' energy to be told from noise, but by a classical estimate the band is 0.17 eV wide at half its height at 300 K. As it came, that energy is 41 meV, for a Huang–Rhys factor of 2.4, which is only for information. The two states' parabolas cross 0.72 eV up, which is the classical barrier to capture without light. Any error in HSE06's gap passes into these energies. With so little relaxation the barrier can't be told from noise either. In our tests in GaN, this method's emission peaks were 0.15 to 0.9 eV too low.", "These further numbers aren't settled. A state at a charge of −1 isn't counted, since a carrier is too loosely held for this method to be trusted on its energy. If it is counted, then by r²SCAN's own states, at +4, +3, +2, +1, 0, −1 and −2, (0/−1) lies 0.04 eV below the conduction-band bottom. A carrier in a wide orbital is counted from its band edge there, and moves with it from r²SCAN to HSE06. The energy of so spread an electron depends on the cell. At its one k-point, the perfect crystal's lowest empty level lies 0.19 eV above the conduction-band bottom.", "With the Fermi level at the valence-band top, the formation energy is 5.75 eV at a charge of −2. By these runs that charge is never stable, and in a larger cell the defect may not keep it.", "At a charge of +4, where it isn't stable, the last carriers may be the band's own, which only so small a cell holds near the defect. The level (+3/+2) lies inside r²SCAN's own valence band, and would leave the gap if it moved with that edge to HSE06's. Each charge's spin was chosen at a k-point that splits degenerate levels, and in PBEsol unless another came close there, so a higher one may be the true one. HSE06 may make the gap of a non-magnetic compound of Fe far too wide, as it does pyrite's by over 1 eV, so levels may lie nearer one edge or both than is given. The edges' error also passes into the formation energies of charged states, and of those with a shallow or localised carrier.", "The remaining notes are on the crystal's structure and ground state.", "The crystal lies 37 meV per atom above another structure of this formula, one from our own calculations in space group P2_1/c too but with its atoms arranged differently.", "At its size, the gap in r²SCAN is typically 20 to 40% too narrow, by our tests, and can be under half the real one."]}, "run_times": {"this_property": ["Our DFT code, r²SCAN single point (12 atoms, 72 k-points): 7 s on 4 vCPUs (AMD EPYC).", "Our DFT code, HSE06 single point with band energies (12 atoms, 96 k-points, bands at 4 k-points): 2.2 min on 16 vCPUs (AMD EPYC).", "Our DFT code, r²SCAN single point with band energies (12 atoms, 144 k-points, bands at 4 k-points): 12 s on 4 vCPUs (AMD EPYC).", "Our DFT code, r²SCAN DFPT Γ-point phonons, permittivity and Born charges with their ground state (12 atoms, 150 k-points, further k-points of its own for the field's response): 37 s on 16 vCPUs (AMD EPYC).", "pydefect, finite-size charge corrections, 25 runs: 2 to 3 s each on 4 vCPUs (AMD EPYC), summing to 51 s.", "Its runs, timed or not, include those on the perfect crystal, and any on an element, but not those behind its hull of competing phases."]}}